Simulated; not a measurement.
{"formula": "Sr2Zn2O2TeS", "space_group": "P3m1", "property": "dielectric response", "method": {"name": "r²SCAN perturbation theory, at 0 K", "program": "dft", "known_error": "In our tests against measurements, in r²SCAN, electronic permittivities of main-group and closed-shell compounds were typically 4% too high (65 crystals), and static ones under 20 were 4% off (85, mostly measured at room temperature)."}, "notes": ["In our tests on crystals that have gaps under 1.5 eV and no Pb or Bi, the electronic permittivity was up to 40% off.", "The indices and the reflectance, at normal incidence, hold well below the gap and above the vibrations, and the polarisability is by Clausius and Mossotti's relation. A single permittivity is a mean over directions, and the single index and the reflectance follow from the mean electronic permittivity. The principal indices are listed lowest first, and the birefringence is their spread.", "Tensors have x along a and y in the plane of a and b, and a Born tensor is that of the atom at its site's listed position, with a row for each direction of the field. An element's sites are numbered in the structure's order.", "The listed frequencies are harmonic, at Γ and transverse, with each degenerate set given once. Stability away from Γ wasn't calculated.", "The static permittivity is for a cell that keeps its shape, so it leaves out any part from a piezoelectric strain.", "The values leave out spin–orbit coupling.", "The remaining notes are on the crystal's structure and ground state.", "The gap of an oxide of Zn, Cd, In or tetravalent Sn in r²SCAN is often half the real one.", "With spin–orbit coupling a gap in r²SCAN is usually too narrow, so it needn't be nearer the real one than the gap without."], "caution": "Some of these results are doubtful; see the notes after them.", "values": {"static_permittivity": 11.0, "electronic_permittivity": 4.99, "ionic_permittivity": 6.01, "refractive_index": 2.23, "principal_refractive_indices": [2.057, 2.316, 2.316], "birefringence": 0.259, "reflectance_below_the_gap": 0.145, "electronic_polarisability_Å3_per_formula_unit": 23.2, "static_permittivity_tensor": [[11.7, 0, 0], [0, 11.7, 0], [0, 0, 9.66]], "electronic_permittivity_tensor": [[5.36, 0, 0], [0, 5.36, 0], [0, 0, 4.23]], "born_charges_e": [{"site": "Sr1", "mean": 2.52, "tensor": [[2.45, 0, 0], [0, 2.45, 0], [0, 0, 2.66]]}, {"site": "Sr2", "mean": 2.49, "tensor": [[2.43, 0, 0], [0, 2.43, 0], [0, 0, 2.62]]}, {"site": "Zn1", "mean": 2.1, "tensor": [[2.25, 0, 0], [0, 2.25, 0], [0, 0, 1.81]]}, {"site": "Zn2", "mean": 1.9, "tensor": [[2.08, 0, 0], [0, 2.08, 0], [0, 0, 1.54]]}, {"site": "O1", "mean": -2.38, "tensor": [[-2.21, 0, 0], [0, -2.21, 0], [0, 0, -2.73]]}, {"site": "O2", "mean": -2.41, "tensor": [[-2.21, 0, 0], [0, -2.21, 0], [0, 0, -2.81]]}, {"site": "Te", "mean": -1.96, "tensor": [[-2.25, 0, 0], [0, -2.25, 0], [0, 0, -1.38]]}, {"site": "S", "mean": -2.25, "tensor": [[-2.53, 0, 0], [0, -2.53, 0], [0, 0, -1.71]]}], "infrared_active_frequencies_cm-1": [52, 74, 91, 96, 122, 152, 166, 182, 197, 238, 321, 324, 533, 598], "permittivity_that_each_adds": [0.04, 0.09, 0.2, 0.01, 0.47, 0.69, 0.74, 2.08, 0.01, 0.11, 0.91, 0.32, 0.33, 0.0], "other_optical_frequencies_cm-1": [], "highest_polar_longitudinal_frequency_cm-1": 601}, "structure": {"cell": {"a": 4.063, "c": 11.906}, "sites": [["Sr", "1a", 0, 0, 0], ["Sr", "1b", "1/3", "2/3", 0.4688], ["Zn", "1c", "2/3", "1/3", 0.2556], ["Zn", "1c", "2/3", "1/3", 0.7865], ["O", "1c", "2/3", "1/3", 0.4139], ["O", "1c", "2/3", "1/3", 0.9453], ["Te", "1a", 0, 0, 0.6895], ["S", "1b", "1/3", "2/3", 0.1912]], "relaxed_in": "r²SCAN", "starting_structure": "a calculated one from the Open Quantum Materials Database"}, "ground_state": {"method": "r²SCAN", "program": "dft", "energy_above_hull_meV_per_atom": 26, "magnetic_order": "none"}, "notes_on_the_results": {"notes": ["The k-mesh may be coarse for the vibrations. It wasn't refined further, since a small error in their forces would change the static permittivity by under 4%.", "The least direct gap is only 1.14 eV in r²SCAN, whose gaps are usually too narrow, so the electronic permittivity and the figures that grow with it may be too large. In our tests r²SCAN's ε∞ was 7% above measurement in GaAs, but 29% in Cu₂O, whose band edge has d states.", "Of the 6.01 that the ions add to the mean permittivity, 2.08 comes from the vibration at 182 cm⁻¹ (kinetic energy 78% S and 20% Zn), 0.91 from that at 321 cm⁻¹ (89% O and 11% Sr) and 0.74 from that at 166 cm⁻¹ (68% Zn and 32% Te). The lowest vibration that adds 0.1 or more is at 91 cm⁻¹ (36% Zn, 28% Te and 25% Sr), and adds 0.20. The polar vibrations' mean frequency, weighted by what each adds and taken over inverse squares, is 169 cm⁻¹. That leaves out those under 74 cm⁻¹, which together add only 0.04.", "The lowest optical vibration's kinetic energy is 34% Zn, 30% Sr and 23% Te, and the highest one's 87% O and 12% Zn."]}, "run_times": {"this_property": ["r²SCAN DFPT Γ-point phonons, permittivity and Born charges with their ground state (8 atoms, 144 k-points, 576-point k-mesh for the density and further k-points of its own for the field's response): 48 s on 16 vCPUs (AMD EPYC)."]}}